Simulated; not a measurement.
{"film": "amorphous Si₄O₅N₂", "guest": "Al", "method": "Plane-wave PAW DFT in our DFT code, at Γ, in fixed periodic cells with one added atom of the guest. Many starts were proposed by a learned potential, and r²SCAN found every structure here, with a cutoff of 330 eV, coarse grids and a held total spin. Energies are single points at those structures, with a free spin and the program's search for lower electronic states, in r²SCAN, r²SCAN+rVV10 and PBEsol at 570 eV, and in HSE06 and DD-PBE0 at 510 eV. (The cutoffs are smooth, and the program's warnings quote their upper ends, 10% higher.) Another method may prefer another site, spin or path than r²SCAN's. DD-PBE0 is PBE0 with 1/ε∞ of exact exchange, here 0.39. A full shell with a wide gap was tested for a magnetic state only in r²SCAN. There is no spin–orbit coupling, and no thermal or zero-point term. A cell's highest filled and lowest empty Kohn–Sham levels are given where they lie at the guest, shifted for its images, which can put them outside the gap.", "cells": "The film is modelled by 6 periodic cells, with no surface, which were chosen from 32 for a low energy, a wide gap and few dangling bonds. First learned NEP potentials quenched them from the melt at a median rate of about 4 K/ps and a chosen density, with springs against gas molecules, and the learned PET-MAD-S 1.6 annealed those. r²SCAN, in an earlier build of our DFT code, then aged each by keeping whichever of over 100 local disturbances lowered it, and r²SCAN+rVV10 relaxed it to zero stress. This record uses 2 of them.", "check_against_measurements": "We found no measured energy of solution or charge level to check these against. Ten ions' bonds in silica, two silicate glasses and As₂Se₃ were a mean of 3.7% from those in X-ray absorption, and mostly too long, which missed our mark of 3%. The measured ions have compensating charges nearby, which these lack, and six are in a glass of another composition.", "known_errors": "Cells scatter by a median 0.14 eV, and in 10 trials another seed's first search moved the stablest energy by a mean of 0.15 eV (each about 6% of a typical one), and at worst by 0.65 eV. In cells four times as large, 9 energies at charge +1 moved by a mean of 0.02 eV (about 1%), 16 at +2 by 0.10 eV (2%), and 10 at higher charges by 0.25 eV (5%), and at worst by 0.53 eV. About a tenth of charged sites have a potential that is centred away from the guest, and can be further off. VASP's r²SCAN, at the same structures, differed from 21 energies of solution by a mean of 0.04 eV (1.5%). A search twice as hard found a site over 0.1 eV lower for 16 of 81 charges, and ended that much higher for 3. Real films have rarer and deeper sites, and other defects, than a few small cells do, and their density may differ.", "film_alone": {"atoms_in_a_cell": {"N": 20, "O": 50, "Si": 40}, "density_g_per_cm3": 2.5, "r²SCAN_permittivity_at_Γ_as_a_median_of_three_cells": {"static": 4.71, "optical": 2.55}, "gap_at_Γ_eV": {"r²SCAN": 4.7, "r²SCAN+rVV10": 4.6, "PBEsol": 4.09, "HSE06": 5.65, "DD-PBE0": 7.7}}, "definitions": "An energy of solution is that of moving one atom from its own crystal (fcc Al, relaxed in each semilocal method on a dense mesh), or from the vacuum, to the lowest site found in a cell. Any electrons go to or from the middle of that method's gap. A real contact sets another Fermi level, and each eV higher adds the charge × 1 eV, so a negative energy needn't mean that the metal dissolves. A charge is the whole cell's, and needn't be the guest's oxidation state. Its images are corrected by Kumagai and Oba's scheme. Charges from 0 to +3 were tried. A learned potential relaxed over 100 starts in a cell, in its voids and its bonds, and at each charge r²SCAN relaxed the lowest few and some others. The guest replaces no atom, so a slow reaction with the film could end lower. A charge has values only if r²SCAN leaves no loose electron, hole or spin in the film in at least half of the cells, though the film's own bonds may take up or give a pair of electrons. A level under 0 or over the gap lies in a band. Two of the film's atoms count as bonded up to 0.33 Å over their covalent radii's sum, unless both are Si, Ge, B or P and they share two or more N, O or C neighbours. A bond is listed as broken or made only if their distance also changes by over 0.5 Å, and a metal's contacts with metals, Si or Ge aren't listed.", "stablest_charge_at_mid-gap": {"r²SCAN": "+1", "r²SCAN+rVV10": "+1", "PBEsol": "+1", "HSE06": "+1", "DD-PBE0": "+1"}, "its_mean_energy_of_solution_eV": {"from_its_crystal": {"r²SCAN": 0.02, "r²SCAN+rVV10": -0.14, "PBEsol": 0.09}, "from_the_free_atom": {"r²SCAN": -3.57, "r²SCAN+rVV10": -3.88, "PBEsol": -3.72, "HSE06": -3.42, "DD-PBE0": -3.55}}, "references'_moments_μB": {"the_free_atom": 1.0}, "mean_charge_levels_over_the_valence_edge_eV": {"r²SCAN": {"+3/+2": 0.07, "+2/+1": 0.13, "+1/0": 2.41}, "r²SCAN+rVV10": {"+3/+2": 0.06, "+2/+1": 0.14, "+1/0": 2.39}, "PBEsol": {"+3/+1": 0.0, "+1/0": 2.4}, "HSE06": {"+3/+1": 0.78, "+1/0": 3.12}, "DD-PBE0": {"+3/+1": 1.91, "+1/0": 4.18}}, "methods_agree_on": {"the_stablest_charge": true, "the_sign_from_its_crystal": false, "the_sign_from_the_free_atom": true}, "by_charge": {"0": {"mean_from_its_crystal_eV": {"r²SCAN": 0.08, "r²SCAN+rVV10": -0.05, "PBEsol": 0.44}, "mean_from_the_free_atom_eV": {"r²SCAN": -3.51, "r²SCAN+rVV10": -3.79, "PBEsol": -3.37, "HSE06": -3.13, "DD-PBE0": -3.22}, "r²SCAN_lowest_sites": {"cell 1": {"from_its_crystal_eV": 1.22, "film's_bonds_changed": {"broken": {"Si–N": 1}}, "neighbours_Å": "N 1.80, O 1.86, O 1.88", "guest's_Bader_charge_e": 1.77, "cell's_moment_μB": 1.0, "guest's_Hirshfeld_moment_μB": 0.71, "highest_filled_level": {"over_the_film's_valence_edge_eV": 1.85, "share_on_the_guest": 0.54}, "lowest_empty_level": {"over_the_film's_valence_edge_eV": 4.09, "share_on_the_guest": 0.58}, "atoms_within_3.6_Å_of_the_guest_xyz": "N -1.56 0.04 -0.91; O -0.48 -1.05 1.45; O -0.53 1.30 1.25; Si -1.35 0.13 2.51; Si -2.95 0.52 0.03; Si 0.32 2.51 1.90; Si -2.55 -1.19 -1.54; Si -0.16 -2.50 2.14; N -2.90 0.15 1.70; O 0.67 -3.24 0.97; O 1.85 2.03 2.08; O 1.84 -0.45 2.91; O -2.45 -2.53 -0.61"}, "cell 2": {"film's_bonds_changed": {"broken": {"Si–N": 1, "Si–O": 1}}, "neighbours_Å": "O 1.70, N 1.81, Si 2.40", "guest's_Bader_charge_e": 2.34, "cell's_moment_μB": 1.0}}}, "+1": {"mean_from_its_crystal_eV": {"r²SCAN": 0.02, "r²SCAN+rVV10": -0.14, "PBEsol": 0.09}, "mean_from_the_free_atom_eV": {"r²SCAN": -3.57, "r²SCAN+rVV10": -3.88, "PBEsol": -3.72, "HSE06": -3.42, "DD-PBE0": -3.55}, "r²SCAN_lowest_sites": {"cell 1": {"from_its_crystal_eV": 0.48, "charge_correction_in_that_eV": 0.34, "film's_bonds_changed": {"broken": {"Si–N": 1, "Si–O": 3}, "made": {"Si–O": 2}}, "neighbours_Å": "O 1.70, O 1.71, N 1.87, O 1.88, O 2.44", "guest's_Bader_charge_e": 2.57, "cell's_moment_μB": 0}, "cell 2": {"charge_correction_in_that_eV": 0.34, "film's_bonds_changed": {"broken": {"Si–N": 3, "Si–O": 2}, "made": {"Si–O": 3, "Si–Si": 1}}, "neighbours_Å": "N 1.85, N 1.92, N 2.04, O 2.13, N 2.40", "cell's_moment_μB": 0}}}, "+2": {"mean_from_its_crystal_eV": {"r²SCAN": 2.23, "r²SCAN+rVV10": 2.02, "PBEsol": 2.2}, "mean_from_the_free_atom_eV": {"r²SCAN": -1.36, "r²SCAN+rVV10": -1.72, "PBEsol": -1.61, "HSE06": -1.26, "DD-PBE0": -1.46}, "r²SCAN_lowest_sites": {"cell 1": {"from_its_crystal_eV": 2.17, "charge_correction_in_that_eV": 1.28, "film's_bonds_changed": {"broken": {"Si–N": 1}, "made": {"Si–O": 1}}, "neighbours_Å": "N 1.82, N 2.05", "guest's_Bader_charge_e": 1.72, "cell's_moment_μB": 1.0, "guest's_Hirshfeld_moment_μB": 0.68, "highest_filled_level": {"over_the_film's_valence_edge_eV": -0.28, "share_on_the_guest": 0.62}, "lowest_empty_level": {"over_the_film's_valence_edge_eV": 2.01, "share_on_the_guest": 0.58}}, "cell 2": {"charge_correction_in_that_eV": 0.91, "film's_bonds_changed": {"broken": {"Si–N": 3, "Si–O": 2}, "made": {"Si–O": 3, "Si–Si": 1}}, "neighbours_Å": "N 1.85, N 1.91, N 2.03, O 2.14, N 2.45", "cell's_moment_μB": 1.0, "highest_filled_level": {"over_the_film's_valence_edge_eV": -1.26, "share_on_the_guest": 0.01}, "atoms_within_3.6_Å_of_the_guest_xyz": "N 0.93 -1.59 -0.16; N -1.90 -0.14 -0.17; N 0.14 1.40 -1.46; O -0.17 -0.75 1.99; N 1.91 1.33 0.74; Si 0.96 -1.91 1.50; Si 1.50 2.22 -0.59; Si -2.54 -0.30 -1.73; Si 0.05 0.62 -3.04; O 1.21 -0.50 -2.94; O -1.48 0.03 -2.92; Si -3.11 -0.01 1.05; Si -0.74 2.95 -1.39; Si 1.80 -2.72 -1.14; Si -1.14 -0.36 3.28; N 0.38 3.56 -0.29"}}}}, "notes_on_the_results": {"doubts": ["At charge 0 in cell 2, in r²SCAN, r²SCAN+rVV10, PBEsol, HSE06 and DD-PBE0, much of the spin lies in the film, away from the guest.", "At charge +2 in cell 2, in r²SCAN, r²SCAN+rVV10, PBEsol, HSE06 and DD-PBE0, a hole lies in the film, or in a new bond between its anions."]}, "run_times": ["the guest's starting places, by geometry alone, 2 runs: 9 s each on 4 vCPUs (AMD EPYC).", "relaxations with a learned potential, and not DFT, 16 runs (111 atoms): 5 to 22 s each on one shared H100.", "relaxations at each charge, in r²SCAN at the searches' cutoff, in our DFT code, 2 runs (111 atoms): 609 to 1,125 s each on 8 vCPUs (AMD EPYC).", "single points in r²SCAN, then r²SCAN+rVV10, then PBEsol, with the search for lower states, in our DFT code, 10 runs (110 to 111 atoms): 59 to 1,008 s each on 8 vCPUs (AMD EPYC, Intel Xeon).", "single points in HSE06, then DD-PBE0, with the search for lower states, in our DFT code, 7 runs (110 to 111 atoms): 13 to 20 s each on one H200.", "relaxations at each charge, in r²SCAN at the searches' cutoff, in our DFT code, 2 runs (111 atoms): 129 to 172 s each on 4 vCPUs (AMD EPYC).", "relaxations of the film with the guest taken out, in r²SCAN at the searches' cutoff, in our DFT code, 2 runs (110 atoms): 303 to 373 s each on 4 vCPUs (AMD EPYC, Intel Xeon).", "single points in r²SCAN, with the search for lower states, in our DFT code, 2 runs (110 atoms): 73 to 402 s each on 8 vCPUs (AMD EPYC, Intel Xeon).", "single points in HSE06, then DD-PBE0, with the search for lower states, in our DFT code, 2 runs (111 atoms): 160 to 348 s each on 16 vCPUs (Intel Xeon).", "single points in HSE06, then DD-PBE0, with the search for lower states, in our DFT code (111 atoms): 23 s on one H100.", "the free atom in r²SCAN, in our DFT code (1 atoms): 227 s on 8 vCPUs (AMD EPYC).", "the free atom in r²SCAN+rVV10, in our DFT code (1 atoms): 298 s on 8 vCPUs (AMD EPYC).", "the free atom in PBEsol, in our DFT code (1 atoms): 52 s on 8 vCPUs (AMD EPYC).", "the free atom in HSE06, in our DFT code (1 atoms): 107 s on 8 vCPUs (AMD EPYC).", "the free atom in DD-PBE0, in our DFT code (1 atoms): 124 s on 8 vCPUs (AMD EPYC).", "the guest's own crystal, relaxed in r²SCAN, in our DFT code (1 atoms): 9 s on 8 vCPUs (AMD EPYC).", "the guest's own crystal, relaxed in r²SCAN+rVV10, in our DFT code (1 atoms): 8 s on 8 vCPUs (AMD EPYC).", "the guest's own crystal, relaxed in PBEsol, in our DFT code (1 atoms): 6 s on 8 vCPUs (AMD EPYC)."]}